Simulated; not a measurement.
{"formula": "Be2GeSiAs4", "space_group": "I-4", "property": "second-order optical susceptibility", "method": {"name": "r²SCAN perturbation theory to third order, for the electrons at low frequency with the ions held", "program": "The DFT code, with our own scripts for the figures over directions", "known_error": "In our tests on CdTe, ZnGeP₂, GaAs and ZnO, whose gaps in r²SCAN are under 1.5 eV, the largest entries were 1.2, 1.2, 1.35 and 3.2 times those measured with infrared light (ZnO's by Zu et al., arXiv:2304.14532), and a smaller entry was far rougher."}, "notes": ["The response has local fields but no excitons, and keeps r²SCAN's own gap, which is about 1.0 eV on its k-mesh, though a mesh can miss the band edges.", "d is half of χ⁽²⁾, in Voigt's notation with x, y and z along a, b and c. Symmetry, and Kleinman's at low frequency, gives the entries that aren't listed, and all change sign in the inverted crystal.", "A powder's d is Kurtz and Perry's root mean square over orientations, which ignores phase matching. The largest d is a size, without its sign.", "A direction in square brackets is a lattice vector's."], "structure": {"cell": {"a": 5.367, "c": 10.745}, "sites": [["Be", "2a", 0, 0, 0], ["Be", "2c", 0, 0.5, 0.25], ["Ge", "2b", 0, 0, 0.5], ["Si", "2d", 0, 0.5, 0.75], ["As", "8g", 0.2274, 0.2441, 0.1273]], "relaxed_in": "r²SCAN", "starting_structure": "a calculated one from the Open Quantum Materials Database"}, "values": {"powder_d_pm_per_V": 36.3, "largest_d_with_pump_and_harmonic_polarised_alike_pm_per_V": 49.5, "light_polarised_for_that_d": "along [221]", "d_pm_per_V": {"d14": 42.9, "d31": -1.11}, "refractive_indices_for_light_polarised": {"across c": 3.224, "along c": 3.224}, "miller_ratio_pm_per_V": 0.044}, "ground_state": {"method": "r²SCAN", "program": "dft", "energy_above_hull_meV_per_atom": 0, "magnetic_order": "none"}, "notes_on_the_results": {"notes": ["Miller's ratio is the powder's d over the cube of the mean linear susceptibility. The run bounds its own numerical error at 0.04 pm/V in an entry of d.", "The remaining notes are on the crystal's structure and ground state.", "At its size, the gap in r²SCAN is typically 20 to 40% too narrow, by our tests, and can be under half the real one."]}, "run_times": {"this_property": ["r²SCAN DFPT Raman tensors and χ⁽²⁾ with their ground state (8 atoms, 5×5×5 k-mesh, 10×10×10 k-mesh for the density and further k-points of its own for the field's response): 7.0 min on 16 vCPUs (AMD EPYC)."]}}